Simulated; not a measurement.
{"formula": "C12H19Ga", "space_group": "P-1", "property": "band gap under pressure", "method": {"name": "r²SCAN+rVV10, from cells of slightly less and more volume with the shape and atoms relaxed, at 0 K", "program": "dft", "known_error": "In our tests of r²SCAN on nine mostly stiff crystals without moments, the gap's dE/d ln V was on average 1.0 eV from the measured one and its dE/dP 7 meV per GPa, though a soft crystal's error per GPa can be many times that."}, "notes": ["Its molecules, chains or layers are only weakly bound to one another, so the modulus, and any slope per GPa, is rough.", "The remaining notes are on the crystal's structure and ground state.", "In a crystal of molecules, the gap in r²SCAN+rVV10 was typically 35 to 45% narrower than by G₀W₀ in our tests."], "caution": "Some of these results are doubtful; see the notes after them.", "values": {"gap_slope_with_pressure_meV_per_GPa": -92.4, "gap_slope_with_log_volume_eV": 0.95, "least_direct_gap_slope_with_log_volume_eV": 0.77, "hydrostatic_bulk_modulus_GPa": 10.3}, "structure": {"cell": {"a": 6.508, "b": 6.883, "c": 12.491, "alpha": 87.48, "beta": 89.37, "gamma": 82.44}, "sites": [["Ga", "2i", 0.0819, 0.2541, 0.3933], ["C", "2i", 0.0015, 0.8619, 0.2719], ["C", "2i", 0.0299, 0.747, 0.4593], ["C", "2i", 0.0781, 0.143, 0.6243], ["C", "2i", 0.1125, 0.6465, 0.7209], ["C", "2i", 0.1423, 0.6441, 0.0637], ["C", "2i", 0.1936, 0.7577, 0.246], ["C", "2i", 0.2206, 0.6413, 0.4325], ["C", "2i", 0.252, 0.9754, 0.0844], ["C", "2i", 0.2732, 0.7633, 0.1307], ["C", "2i", 0.3015, 0.6461, 0.3285], ["C", "2i", 0.3742, 0.1471, 0.377], ["C", "2i", 0.5005, 0.6751, 0.1218], ["H", "2i", 0.0226, 0.3008, 0.9312], ["H", "2i", 0.0495, 0.6808, 0.8001], ["H", "2i", 0.0892, 0.0516, 0.79], ["H", "2i", 0.092, 0.046, 0.0849], ["H", "2i", 0.149, 0.4873, 0.7183], ["H", "2i", 0.1623, 0.4903, 0.092], ["H", "2i", 0.1898, 0.6505, 0.9795], ["H", "2i", 0.2289, 0.0602, 0.6087], ["H", "2i", 0.2566, 0.7105, 0.7099], ["H", "2i", 0.3114, 0.5542, 0.4946], ["H", "2i", 0.3062, 0.9766, 0.0012], ["H", "2i", 0.3451, 0.0642, 0.1296], ["H", "2i", 0.3929, -0.011, 0.395], ["H", "2i", 0.4303, 0.1721, 0.2955], ["H", "2i", 0.3998, 0.2489, 0.8291], ["H", "2i", 0.4513, 0.5629, 0.3128], ["H", "2i", 0.4714, 0.212, 0.4326], ["H", "2i", 0.4481, 0.3125, 0.9614], ["H", "2i", 0.4753, 0.4803, 0.8533]], "relaxed_in": "r²SCAN+rVV10", "starting_structure": "a measured one from the Crystallography Open Database"}, "ground_state": {"method": "r²SCAN+rVV10", "program": "dft", "energy_above_hull_meV_per_atom": 102, "band_gap_eV": 3.95, "magnetic_order": "none"}, "notes_on_the_results": {"notes": ["With 2% less and more volume (steps of 0.02 in ln V), and the shape and atoms relaxed, the pressure changes by +0.23 and −0.19 GPa, which is a bulk modulus of 10.3 GPa. Each 1% of volume changes a by 0.38%, b by 0.37% and c by 0.27%, and the angles too.", "The r²SCAN+rVV10 gap changes by −20 meV when squeezed and by +18 meV when stretched, so dE/d ln V is 0.95 eV and dE/dP is −92.4 meV per GPa.", "The least direct gap changes by −16 meV when squeezed and by +15 meV when stretched, so its dE/d ln V is 0.77 eV and its dE/dP is −74.7 meV per GPa.", "A slope of under 1 eV in the volume is within the method's error, so even its sign is unsure.", "The remaining notes are on the crystal's structure and ground state.", "Its volume ends 6% smaller than in the measured structure from which it began. The calculation leaves out thermal and zero-point expansion."]}, "run_times": {"this_property": ["r²SCAN+rVV10 relaxation in a fixed cell, 11 runs (64 atoms, 80 k-points): from 32 s (1 step) to 2.0 min (7 steps) on 16 vCPUs, summing to 14 min.", "r²SCAN+rVV10 single point with band energies, 3 runs (64 atoms, 18 k-points): from 11 s (bands at 61 k-points) to 23 s (bands at 62 k-points) on 16 vCPUs, summing to 50 s.", "Together these used 3.9 vCPU-hours."]}}